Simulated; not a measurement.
{"formula": "ZnS", "space_group": "P3m1", "property": "relaxed structure and formation energy", "method": {"name": "r²SCAN", "program": "dft", "known_error": "On compounds other than oxides and halides in our tests, it missed measured formation enthalpies by 0.06 eV per atom and volumes by 1.6% on average. Its competing phases and elements may have used any of our builds. Put on one zero, their energies agreed within 0.13 meV per atom in nine of ten, but about one magnetic run in fifty ended in another state."}, "notes": ["A learned potential took the relaxation's first steps, and DFT finished it. No distortion of lower symmetry was looked for, except any that an order of spins or orbitals brings, so the crystal may be unstable against one.", "The hull is built from a list of measured and predicted phases of these elements, in the same method. Most of those were relaxed by a learned potential and then loosely by DFT, which in a few left the potential's cell as it was.", "A label such as Zn1 counts that element's sites, in the structure's order.", "The formation energy is relative to hcp Zn and orthorhombic S₈.", "The gap in r²SCAN is typically 20 to 30% too narrow, by our tests."], "structure": {"cell": {"a": 3.81, "c": 62.288}, "sites": [["Zn", "1a", 0, 0, 0], ["Zn", "1a", 0, 0, 0.1001], ["Zn", "1a", 0, 0, 0.2001], ["Zn", "1a", 0, 0, 0.3501], ["Zn", "1a", 0, 0, 0.5], ["Zn", "1a", 0, 0, 0.7], ["Zn", "1a", 0, 0, 0.8001], ["Zn", "1b", "1/3", "2/3", 0.1501], ["Zn", "1b", "1/3", "2/3", 0.3], ["Zn", "1b", "1/3", "2/3", 0.4001], ["Zn", "1b", "1/3", "2/3", 0.55], ["Zn", "1b", "1/3", "2/3", 0.65], ["Zn", "1b", "1/3", "2/3", 0.85], ["Zn", "1b", "1/3", "2/3", 0.9501], ["Zn", "1c", "2/3", "1/3", 0.05], ["Zn", "1c", "2/3", "1/3", 0.2501], ["Zn", "1c", "2/3", "1/3", 0.4501], ["Zn", "1c", "2/3", "1/3", 0.6], ["Zn", "1c", "2/3", "1/3", 0.75], ["Zn", "1c", "2/3", "1/3", 0.9], ["S", "1a", 0, 0, 0.0626], ["S", "1a", 0, 0, 0.1627], ["S", "1a", 0, 0, 0.3125], ["S", "1a", 0, 0, 0.4625], ["S", "1a", 0, 0, 0.6625], ["S", "1a", 0, 0, 0.7626], ["S", "1a", 0, 0, 0.9625], ["S", "1b", "1/3", "2/3", 0.1126], ["S", "1b", "1/3", "2/3", 0.2626], ["S", "1b", "1/3", "2/3", 0.3626], ["S", "1b", "1/3", "2/3", 0.5125], ["S", "1b", "1/3", "2/3", 0.6126], ["S", "1b", "1/3", "2/3", 0.8125], ["S", "1b", "1/3", "2/3", 0.9126], ["S", "1c", "2/3", "1/3", 0.0125], ["S", "1c", "2/3", "1/3", 0.2126], ["S", "1c", "2/3", "1/3", 0.4126], ["S", "1c", "2/3", "1/3", 0.5625], ["S", "1c", "2/3", "1/3", 0.7125], ["S", "1c", "2/3", "1/3", 0.8625]], "relaxed_in": "r²SCAN", "before_relaxation": {"source": "a calculated one from the Materials Project", "space_group": "P3m1", "cell": {"a": 3.807, "c": 62.317}, "sites": [["Zn", "1a", 0, 0, 0], ["Zn", "1a", 0, 0, 0.1], ["Zn", "1a", 0, 0, 0.2001], ["Zn", "1a", 0, 0, 0.35], ["Zn", "1a", 0, 0, 0.5], ["Zn", "1a", 0, 0, 0.7], ["Zn", "1a", 0, 0, 0.8], ["Zn", "1b", "1/3", "2/3", 0.15], ["Zn", "1b", "1/3", "2/3", 0.3], ["Zn", "1b", "1/3", "2/3", 0.4001], ["Zn", "1b", "1/3", "2/3", 0.55], ["Zn", "1b", "1/3", "2/3", 0.6501], ["Zn", "1b", "1/3", "2/3", 0.85], ["Zn", "1b", "1/3", "2/3", 0.9501], ["Zn", "1c", "2/3", "1/3", 0.05], ["Zn", "1c", "2/3", "1/3", 0.25], ["Zn", "1c", "2/3", "1/3", 0.45], ["Zn", "1c", "2/3", "1/3", 0.6], ["Zn", "1c", "2/3", "1/3", 0.75], ["Zn", "1c", "2/3", "1/3", 0.9], ["S", "1a", 0, 0, 0.0626], ["S", "1a", 0, 0, 0.1626], ["S", "1a", 0, 0, 0.3125], ["S", "1a", 0, 0, 0.4626], ["S", "1a", 0, 0, 0.6626], ["S", "1a", 0, 0, 0.7626], ["S", "1a", 0, 0, 0.9626], ["S", "1b", "1/3", "2/3", 0.1126], ["S", "1b", "1/3", "2/3", 0.2626], ["S", "1b", "1/3", "2/3", 0.3626], ["S", "1b", "1/3", "2/3", 0.5126], ["S", "1b", "1/3", "2/3", 0.6126], ["S", "1b", "1/3", "2/3", 0.8126], ["S", "1b", "1/3", "2/3", 0.9126], ["S", "1c", "2/3", "1/3", 0.0125], ["S", "1c", "2/3", "1/3", 0.2126], ["S", "1c", "2/3", "1/3", 0.4126], ["S", "1c", "2/3", "1/3", 0.5625], ["S", "1c", "2/3", "1/3", 0.7125], ["S", "1c", "2/3", "1/3", 0.8625]]}}, "values": {"formation_energy_eV_per_atom": -0.981, "energy_above_hull_meV_per_atom": 0, "cohesive_energy_eV_per_atom": 3.19, "band_gap_eV": 2.72, "gap_is_direct": true, "least_direct_gap_eV": 2.72, "density_g_per_cm3": 4.13, "volume_Å3_per_atom": 19.57, "magnetic_order": "none", "dimensions_of_bonding": 3, "is_polar": true, "nearest_neighbours_Å": {"Zn–S": 2.33}, "neighbours": {"Zn1, Zn2, Zn3, Zn4, Zn5, Zn6, Zn7, Zn8, Zn9, Zn10, Zn11, Zn12, Zn13, Zn14, Zn15, Zn16, Zn17, Zn18, Zn19 and Zn20": "4 S at 2.33 to 2.34 Å [ZnS₄ tetrahedron]", "S1, S2, S3, S4, S5, S6, S7, S8, S9, S10, S11, S12, S13, S14, S15, S16, S17, S18, S19 and S20": "4 Zn at 2.33 to 2.34 Å"}, "shortest_distances_of_other_pairs_Å": {"Zn–Zn": 3.81}, "lowest_mixture_of_other_formulas": [{"formula": "ZnS2", "space_group": "Pa-3", "share_of_atoms": 0.75, "formation_energy_eV_per_atom": -0.51, "structure_is_from": "the Materials Project"}, {"formula": "Zn", "share_of_atoms": 0.25}], "energy_above_that_mixture_meV_per_atom": -598}, "measured": ["Measured on ZnS (zincblende, F-43m): band gap 3.8 eV (direct).", "Measured on ZnS (sphalerite, F-43m): band gap 3.6 eV.", "Measured on ZnS (phase not stated): band gap 3.54 eV (300 K, direct).", "Measured on ZnS (phase not stated): band gap 3.6 eV (300 K).", "Measured on ZnS (β, F-43m): band gap 3.6 eV (0 K).", "Measured on ZnS (phase not stated): cohesive energy 143.4 kcal/mol.", "Measured on ZnS (zinc blende, F-43m): cohesive energy 609 kJ/mol.", "Measured on ZnS (phase not stated): cohesive energy 147 kcal/mol, or 3.19 eV per atom.", "Measured on ZnS (phase not stated): density 4.079 g/cm³ (300 K).", "Measured on ZnS (phase not stated): density 4.09 g/cm³ (Irtran 2).", "Measured on ZnS (wurtzite, P63mc): density 4.09 g/cm³ (natural mineral).", "Measured on ZnS (sphalerite, F-43m): formation enthalpy -202.9 kJ/mol (298 K).", "Measured on ZnS (phase not stated): formation enthalpy -205.98 kJ/mol (298.15 K).", "Measured on ZnS (β, F-43m): formation enthalpy -203 kJ/mol.", "Measured: volume 19.78 Å³/atom (diffraction)."], "notes_on_the_results": {"notes": ["Through its 4 S, each Zn shares corners with 12 Zn (Zn–S–Zn 109 to 110°).", "Another structure of this formula, a measured one (COD 9000107) in space group F-43m, lies 1 meV per atom below the crystal, which counts as a tie, and has nearly the same volume.", "No moments survive from a start with parallel spins.", "The band gap is direct, at Γ."]}, "run_times": {"relaxation_and_ground_state": ["The learned potential PET-MAD, first guess at the structure, which DFT may not use (40 atoms): 14 s on 4 vCPUs (AMD EPYC).", "r²SCAN single point, 2 runs (40 atoms): 36 s (100 k-points) and 39 s (36 k-points, spin-polarised) on 16 vCPUs (Intel Xeon).", "r²SCAN relaxation (40 atoms, 36 k-points, 4 steps): 21 s on 16 vCPUs (Intel Xeon).", "r²SCAN single point with band energies, 2 runs (40 atoms, 36 k-points): 29 s (bands at 8 k-points) and 31 s (bands at 28 k-points) on 16 vCPUs (Intel Xeon).", "Together these used 43 vCPU-minutes."]}}